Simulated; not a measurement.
{"formula": "Mg2Ge", "space_group": "Fm-3m", "property": "sound speeds, the Debye temperature, and rough estimates of the thermal conductivity", "method": {"name": "Christoffel's equation for sound, starting from the crystal as relaxed in vdW-DF-cx", "program": "VASP 6.6.1", "run_in": "vdW-DF-cx", "by_quantity": ["Debye temperature, longitudinal speed of sound, transverse speed of sound: vdW-DF-cx, from the elastic constants"], "in_general": "The elastic constants, from strained cells in the ground state's own method, give the speeds and the Debye temperature. Cahill's model gives the conductivity of a glass, and Slack's formula a rough one for the crystal, with no scattering calculated and the anharmonicity guessed from Poisson's ratio. In our test on 51 measured crystals, with r²SCAN's elastic constants, Slack's was typically off by a factor of 2.6, either way. The ground state's own program gives the stresses. Our own scripts fit the elastic constants to them, and apply the published formulas."}, "values": {"longitudinal_sound_speed_of_a_polycrystal_in_km/s": 5.97, "shear_sound_speed_of_a_polycrystal_in_km/s": 3.79, "Debye_mean_of_the_sound_speeds_in_km/s": 4.16, "highest_sound_speed_in_any_direction_in_km/s": 6.02, "lowest_sound_speed_in_any_direction_in_km/s": 3.75, "acoustic_impedance_of_a_polycrystal_in_MRayl": 18.5, "Debye_temperature_from_the_elastic_constants_in_K": 445, "least_lattice_thermal_conductivity_at_300_K_by_Cahill's_model_in_W/(m_K)": 0.86, "lattice_thermal_conductivity_at_300_K_by_Slack's_formula_in_W/(m_K)": 39.6}, "structure": {"cell": {"a": 6.38}, "sites": [["Mg", "8c", 0.25, 0.25, 0.25], ["Ge", "4a", 0, 0, 0]], "relaxed_in": "vdW-DF-cx", "starting_structure": "a measured one from the Crystallography Open Database"}, "notes_on_the_results": {"notes": ["Sound, from the elastic constants by VASP's vdW-DF-cx: in a polycrystal 5.97 km/s lengthwise and 3.79 in shear, from a bulk modulus of 51.3 GPa, a shear modulus of 44.5 GPa and a density of 3.10 g/cm³. Its acoustic impedance is 18.5 MRayl.", "The three waves' speeds in km/s are 6.02, 3.75 and 3.75 along a. Over all directions they range from 3.75 to 6.02.", "Debye temperature: 445 K, from a mean speed of 4.16 km/s, which is over the single crystal's directions and weights the slowest waves most.", "Cahill's model gives 0.86 W/(m K) at 300 K for the conductivity that its lattice would have as a glass, which is roughly the least that it could have.", "Slack's formula gives 40 W/(m K) at 300 K, for 3 atoms in the primitive cell and a Grüneisen parameter of 1.16, which is only guessed from Poisson's ratio, 0.16. No scattering of phonons was calculated."]}, "run_times": {"this_calculation": ["The learned potential PET-OMat, finite-difference Hessian to precondition DFT's relaxation, 2 runs (3 atoms): 8 s each on 4 vCPUs (AMD EPYC).", "VASP, vdW-DF-cx relaxation in a fixed cell for the elastic constants, 2 runs (3 atoms, 16×16×16 k-mesh, 2 steps): 4.4 to 4.5 min each on 16 vCPUs (Intel Xeon).", "Together these used 2.4 vCPU-hours."]}}